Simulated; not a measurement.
{"formula": "Ac2NpO6", "space_group": "Pnnm", "property": "magnetic ordering temperature, exchange couplings and magnons", "method": {"name": "r²SCAN+U (U = 1 eV on Np) fit to collinear orders' energies, with a classical Monte Carlo", "program": "The DFT code and UppASD 6.0.2", "known_error": "Our tests had too few crystals with such spins to give its error."}, "notes": ["These values belong to the calculated collinear order, which may well not be the real one, and another order would have others.", "The couplings are from the energies of collinear orders, with the relaxed crystal held. 11 runs were made, in cells of up to 36 atoms. The k-meshes have 12 to 24 points.", "The Curie–Weiss temperature is much rougher than an ordering temperature, and can have the wrong sign where couplings compete.", "With the same couplings, quantum spins S would have mean-field and Curie–Weiss temperatures (S + 1)/S times as large as these classical ones.", "With a U the couplings and magnons may still be too strong. Classical spins order too low, which can hide that in the temperature.", "The remaining notes are on the crystal's structure and ground state.", "The ground state's moments on neptunium are the spins alone, without the orbital moments that spin–orbit coupling brings. The real moments on neptunium, and their order, may be quite different, or they may vanish.", "With spin–orbit coupling a gap in r²SCAN+U is usually too narrow, so it needn't be nearer the real one than the gap without.", "r²SCAN+U can choose the wrong magnetic order, or give one to a crystal that really has none."], "caution": "The crystal's structure or ground state is in some doubt; see the notes after the results.", "structure": {"cell": {"a": 6.096, "b": 6.188, "c": 9.599}, "sites": [["Ac", "4e", 0, 0, 0.2841], ["Np", "2c", 0, 0.5, 0], ["O", "4g", 0.2875, 0.3408, 0], ["O", "8h", 0.1461, 0.689, 0.1561]], "relaxed_in": "r²SCAN+U (U = 1 eV on Np)", "starting_structure": "a calculated one from the Alexandria database"}, "values": {"curie_temperature_K": null}, "ground_state": {"method": "r²SCAN+U", "program": "dft", "energy_above_hull_meV_per_atom": 4, "magnetic_order": "ferromagnetic", "kind_of_order_is_decided_in_this_method": false}, "notes_on_the_results": {"notes": ["Because of the f moments of Np, none of the figures below is given as a value.", "They are fitted to E = −Σ J e·e over pairs of unit vectors, so a positive J favours parallel spins. There are 4 couplings, out to 8.7 Å, which take in those of longer bonds. The fit has no separate term for one bond within that reach, at 8.69 Å, so its coupling is either missing or taken in by others. The fit misses the energies by 0.00 meV per spin, where those energies span 0.27 meV per spin. The spins are Np 1.0 μB, by the orders' net moments. Spin–orbit coupling is left out, and the functional describes the f moments of Np badly, so what follows may be far from the truth. One of the orders lies 0.08 meV per spin below the calculated order.", "The chief couplings in meV, each with the first atom's number of such neighbours: Np–Np +0.03 (2 at 6.10 Å), −0.09 (2 at 6.19 Å), +0.02 (8 at 6.47 Å), 0.00 (2 at 8.69 Å).", "All of one atom's couplings add up to: Np +0.07 meV.", "Cooled in UppASD, the model ends in a spiral with a period of about 15 Å, 0.09 meV per spin below this order. That gain is 73.0% of the cooled state's energy. In that state the Np–Np pairs at 6.19 Å that are parallel in this order have a mean cosine of −0.81, and the Np–Np pairs at 6.47 Å that are parallel in this order have a mean cosine of +0.31.", "In a classical Monte Carlo (UppASD) the cooled state orders at 0.52 K, against 0.98 K in mean field. That state isn't the collinear order that was calculated. The Curie–Weiss temperature is +0.26 K for these classical spins.", "The remaining notes are on the crystal's structure and ground state.", "The magnetic order is undecided, since the lowest states are too close to rank with confidence."]}, "run_times": {"this_property": ["r²SCAN+U single point, 5 runs (36 atoms, spin-polarised): from 48 s to 58 s (both of those: 16 k-points) on 16 vCPUs (Intel Xeon), summing to 4.5 min.", "r²SCAN+U single point, 6 runs (spin-polarised): from 53 s (18 atoms, 24 k-points) to 3.1 min (36 atoms, 12 k-points) on 4 vCPUs (Intel Xeon), summing to 13 min.", "UppASD, classical Heisenberg Monte Carlo temperature scan with the model's ground state (2 spins and 14 couplings per cell, supercells of some thousands of spins): 30 s on 16 vCPUs (AMD EPYC).", "Together these used 2.2 vCPU-hours."]}}